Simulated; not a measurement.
{"formula": "SnP2S6", "space_group": "R3", "property": "the gap and the moments in a hybrid functional", "method": {"name": "a hybrid functional, starting from the crystal as relaxed in r²SCAN+rVV10", "program": "dft", "settings": {"hybrid": "r2SCAN0"}, "run_in": "r²SCAN0", "as_run": ["The DFT code calculated the crystal as relaxed in r²SCAN+rVV10, with no atom moved, in r²SCAN0, which has 25% exact exchange at every range, with the rest of exchange and correlation from r²SCAN."], "in_general": "Bands and any moments are made self-consistent in the hybrid from the ground state's magnetic order, with atoms held and without spin–orbit coupling. The less a crystal screens, the more exact exchange it needs. In our tests against 125 nonmagnetic solids' measured gaps, HSE06 was mostly nearer where PBE0 gave under 5 eV, which averaged 0.5 too wide. PBE0 was nearer above. Beyond 6.5 eV both fell short. The DFT code gives the levels and the moments, and our own scripts find the band edges among them."}, "notes": ["The DFT code calculated the crystal as relaxed in r²SCAN+rVV10, with no atom moved, in r²SCAN0, which has 25% exact exchange at every range, with the rest of exchange and correlation from r²SCAN."], "structure": {"cell": {"a": 6.017, "c": 19.484}, "sites": [["Sn", "3a", 0, 0, 0], ["P", "3a", 0, 0, 0.2757], ["P", "3a", 0, 0, 0.3896], ["S", "9b", 0.0122, 0.3393, 0.0845], ["S", "9b", 0.0132, 0.676, 0.9148]], "relaxed_in": "r²SCAN+rVV10", "starting_structure": "a calculated one from the Materials Project"}, "values": {"band_gap_by_r²SCAN0_in_eV": 3.04}, "notes_on_the_results": {"notes": ["Band gap (r²SCAN0): 3.04 eV, indirect, from a point near k = (0.68, −0.34, 0.25) to Γ. The least direct gap is 3.25 eV, at a point near k = (0.66, −0.35, 0.21). r²SCAN+rVV10's own gap is 1.56 eV, and its least direct gap is 1.73 eV. Here k is in the reciprocal axes of the conventional cell."]}, "run_times": {"this_calculation": ["r²SCAN0 single point with band energies (9 atoms, 4×4×4 k-mesh, bands at 4 k-points): 38 s on 16 vCPUs (Intel Xeon)."]}}